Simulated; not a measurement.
{"material": "amorphous WO₃", "defect": "interstitial Na", "method": "These results are calculated by density functional theory, in the hybrid HSE06 unless a key names another functional. The film is modelled by 6 periodic cells, with no surface, which were chosen from 7 for a low energy and a wide gap. First the learned potential PET-MAD-S 1.6 quenched them from the melt at about 70 K/ps, with springs to keep hot anions from pairing. r²SCAN then aged each by keeping whichever of over 100 local disturbances lowered it, and r²SCAN+rVV10 relaxed it to zero stress. Plain r²SCAN then relaxed its atoms once more. Each site is a random hollow of a cell. The film only relaxes about the defect, and isn't melted or annealed with it, so an impurity that was there during growth may be bonded otherwise. The search can move the defect by a bond or more, and to another place at each charge. Our plane-wave PAW DFT code relaxed each charge at fixed volume and spin, first in r²SCAN (500 eV) from distorted starts and from the neighbouring charges' structures, and then in HSE06 (450 eV) from the best of those, at Γ. Spin–orbit coupling and zero-point motion are left out. Charged cells have Kumagai and Oba's correction, and vertical levels that of Gake et al., both in our own code, with the film's dielectric constants from perturbation theory in r²SCAN, at Γ in one to three of its cells.", "known_error": "In our tests, mostly on vacancies, H and main-group guests in oxides and nitrides, a site's thermodynamic level in HSE06 moved by 0.05 eV in VASP at the same structures (root mean square), by 0.2 in a cell four times as large, and by 0.2 with 60% more starts, which moved a mean of six sites by 0.1. Most hardly moved, and a few by 1 eV or more. Those starts moved HSE06's vertical levels by 0.4 eV, and formation energies in both HSE06 and r²SCAN by 0.2, apart from two sites in Si₃N₄. Where we compared them, HSE06's gaps of such cells lay from about 1.5 eV under measured ones (SiO₂ and AlN) to about 1 over (Nb₂O₅), so whether a level near an edge is in a real film's gap isn't settled.", "check_against_measurements": "In HSE06, eleven vertical levels in amorphous oxides were 0.9 eV from measured absorption, photoemission and detrapping energies (root mean square), which misses our bar of 0.6, though an absorption also has the attraction that these leave out. The error in a change was 1.2 eV, against 2.1 for predicting none. HSE06's thermodynamic levels in two silicate glasses failed against redox potentials in melts: under 80% of pairs were in order, and changes were worse than predicting none. A melt compensates each charge and these cells don't, and the errors follow the defect's charge, by about 1 eV for each unit.", "definitions": "A level is the Fermi level at which two relaxed charges are equal in energy, whatever barrier lies between them. A vertical level keeps the atoms of its first charge, and has no attraction between electron and hole. Each method's edges are its own highest filled and lowest empty levels of the same cell with nothing added. They can be tail states, and they and the film's own traps can lie on the miscoordinated atoms that a fast quench leaves. U is the level at which a charge gains an electron less that at which it loses one. It is given only at sites where every carrier is on or beside the defect, and the spin on the Na changes in both steps with no bond between anions made or broken, so its mean needn't be the difference of the mean levels. A carrier counts as spread if under about half of it lies in a sphere of 15 atoms' volume. So small a cell can't hold a shallow, hydrogen-like state. A state with no unpaired electron is spin-restricted. Each method has its own state of each charge, which is the lowest that it found, except that one with a spread carrier has to be 0.7 eV lower to count, and one with a carrier trapped elsewhere 0.5 eV. Charges that weren't tried can be lower, as the film itself can trap further carriers. A bond is any contact within 0.45 Å of the covalent radii's sum that no third atom bridges at over 80°. Formation energies have the Fermi level at the method's own valence edge, and exchange atoms with bcc Na. They leave out what the glass itself gained, where undoing the defect shows a gain. If the Na held all the change, its formal valence would be the charge. An atom's spin or share is that in its Voronoi cell.", "charges_tried": ["+1", "0"], "site": "3 of 6", "place_angstrom": [11.99, 5.52, 11.07], "the_host_cells_atoms_by_number_of_bonds_in_r2scan": {"O": {"1": 17, "2": 60, "3": 4}, "W": {"5": 13, "6": 14}}, "structure_before_relaxing_made_from_the_r2scan_host": {"lattice_angstrom": [[13.076, 2.743, 0.456], [2.852, 10.944, 2.184], [0.395, 2.059, 14.539]], "positions_angstrom": {"O1": [8.55, 12.13, 15.22], "O2": [10.51, 5.98, 4.17], "O3": [5.85, 3.83, 6.12], "O4": [2.91, 10.72, 3.11], "O5": [12.76, 9.62, 3.88], "O6": [4.72, 9.64, 12.73], "O7": [7.08, 9.39, 11.33], "O8": [12.87, 6.83, 3.3], "O9": [10.05, 4.89, 6.62], "O10": [13.39, 7.77, 11.85], "O11": [3.62, 7.99, 7.64], "O12": [4.78, 4.95, 12.53], "O13": [14.14, 7.93, 5.31], "O14": [7.73, 2.81, 4.44], "O15": [4.32, 8.75, 2.22], "O16": [5.36, 11.27, 7.78], "O17": [4.28, 4.92, 7.91], "O18": [10.1, 7.51, 7.58], "O19": [7.68, 4.61, 8.01], "O20": [5.98, 8.4, 14.82], "O21": [10.49, 11.22, 4.57], "O22": [10.87, 10.92, 14.27], "O23": [13.02, 7.49, 15.55], "O24": [7.53, 10.27, 8.55], "O25": [6.2, 11.68, 1.29], "O26": [10.71, 8.49, 5.16], "O27": [15.04, 8.64, 7.47], "O28": [14.76, 5.8, 6.96], "O29": [2.77, 11.97, 0.78], "O30": [8.43, 6.86, 5.55], "O31": [8.42, 12.11, 6.99], "O32": [10.35, 10.4, 7.93], "O33": [9.4, 5.57, 13.91], "O34": [11.16, 7.65, 13.64], "O35": [6.84, 6.98, 10.2], "O36": [11.23, 9.99, 1.83], "O37": [4.05, 6.64, 10.38], "O38": [4.61, 10.13, 0.04], "O39": [5.66, 3.57, 2.86], "O40": [11.34, 9.56, 16.38], "O41": [10.44, 7.19, 16.1], "O42": [0.83, 9.67, 4.92], "O43": [7.0, 10.67, 13.68], "O44": [9.21, 9.17, 3.04], "O45": [5.45, 9.0, 9.21], "O46": [8.83, 9.38, 15.59], "O47": [13.3, 12.42, 14.07], "O48": [3.81, 6.3, 5.14], "O49": [15.44, 7.12, 3.03], "O50": [1.76, 12.27, 4.91], "O51": [2.87, 2.23, 1.25], "O52": [5.73, 6.54, 6.66], "O53": [5.84, 4.56, 9.98], "O54": [6.24, 2.3, 8.39], "O55": [7.56, 7.81, 7.87], "O56": [4.88, 6.03, 2.67], "O57": [3.48, 8.89, 4.68], "O58": [11.6, 9.11, 10.33], "O59": [13.94, 6.94, 9.09], "O60": [14.42, 9.64, 10.0], "O61": [1.92, 9.33, 0.82], "O62": [5.92, 7.24, 12.45], "O63": [7.08, 13.35, 13.02], "O64": [12.45, 8.51, 8.16], "O65": [5.74, 9.25, 6.57], "O66": [8.31, 8.07, 13.43], "O67": [9.14, 8.62, 9.79], "O68": [13.09, 9.58, 13.94], "O69": [2.41, 6.97, 3.1], "O70": [7.97, 9.53, 5.87], "O71": [7.37, 4.7, 1.19], "O72": [2.16, 5.14, 13.46], "O73": [14.06, 10.79, 16.21], "O74": [3.77, 3.1, 4.56], "O75": [3.19, 10.45, 9.34], "O76": [5.96, 7.81, 4.36], "O77": [6.43, 11.79, 5.38], "O78": [2.98, 10.42, 6.64], "O79": [14.33, 4.87, 4.31], "O80": [12.19, 6.49, 6.43], "O81": [4.96, 5.92, 14.9], "W82": [13.32, 8.36, 10.1], "W83": [6.05, 2.9, 4.58], "W84": [6.25, 8.97, 13.02], "W85": [6.11, 3.97, 8.11], "W86": [6.86, 12.35, 14.35], "W87": [5.43, 5.96, 11.06], "W88": [10.3, 6.44, 6.01], "W89": [4.3, 7.65, 3.67], "W90": [3.29, 2.5, -0.5], "W91": [7.25, 8.71, 9.65], "W92": [13.79, 7.16, 7.08], "W93": [2.29, 10.52, 4.94], "W94": [5.59, 4.89, 1.45], "W95": [12.93, 7.74, 13.76], "W96": [9.77, 10.81, 15.77], "W97": [3.7, 6.34, 6.94], "W98": [1.13, 5.73, 3.07], "W99": [10.63, 8.91, 8.68], "W100": [15.82, 5.36, 3.66], "W101": [10.87, 9.71, 3.89], "W102": [6.96, 7.74, 6.19], "W103": [11.5, 5.9, 2.62], "W104": [9.32, 7.13, 14.56], "W105": [7.03, 10.77, 6.8], "W106": [12.69, 11.17, 15.01], "W107": [3.22, 10.26, 1.34], "W108": [4.17, 9.89, 8.09], "Na109": [11.99, 5.52, 11.07]}}, "gap_in_hse06_ev": 3.6, "gap_in_r2scan_ev": 2.44, "levels": [{"charges": "+1/0", "above_valence_edge_in_hse06_ev": 3.1, "below_conduction_edge_in_hse06_ev": 0.5, "above_valence_edge_in_r2scan_ev": 2.17, "notes_on_hse06": ["Here a carrier lies mainly on the film's atoms beyond the defect's first neighbours at charge 0, in a trap that the film has anyway or that the defect made."]}], "states_in_hse06": [{"charge": "+1", "unpaired_electrons": 0, "lowest_of_the_charges_tried_at_fermi_levels": "below 3.10 eV", "formation_energy_in_r2scan_ev": -5.57, "correction_included_in_hse06_ev": 0.2, "bonds_of_the_added_Na": "O at 2.35, O at 2.35, O at 2.36 Å", "unpaired_electrons_tried_in_either_method": [0], "starts": {"HSE06": 1, "r²SCAN": 8}, "largest_force_ev_per_angstrom": 0.043, "relaxed_positions_of_atoms_that_moved_over_0.15_angstrom": {"O1": [8.61, 12.07, 15.08], "O2": [10.45, 6.11, 4.07], "O4": [2.7, 10.63, 3.15], "O6": [4.62, 9.85, 12.55], "O9": [10.05, 4.96, 6.46], "O10": [13.55, 7.62, 12.11], "O13": [14.3, 7.9, 5.22], "O18": [10.22, 7.44, 7.61], "O21": [10.55, 11.26, 4.38], "O22": [10.99, 10.95, 14.15], "O25": [6.37, 11.67, 1.33], "O28": [14.58, 5.84, 7.17], "O29": [2.6, 11.94, 0.92], "O32": [11.13, 10.05, 8.48], "O33": [9.35, 5.66, 13.77], "O38": [4.58, 10.26, 0.17], "O39": [5.79, 3.69, 2.9], "O40": [11.41, 9.48, 16.27], "O42": [0.78, 9.71, 5.12], "O43": [6.85, 10.65, 13.8], "O44": [9.29, 9.14, 2.89], "O46": [9.02, 9.35, 15.37], "O47": [13.42, 12.42, 13.94], "O51": [3.0, 2.15, 1.31], "O58": [11.72, 8.16, 10.55], "O59": [13.08, 5.34, 10.37], "O60": [15.01, 7.26, 9.89], "O62": [5.65, 7.37, 12.4], "O64": [12.7, 7.57, 8.48], "O66": [8.2, 8.05, 13.28], "O72": [2.21, 5.06, 13.62], "O80": [12.15, 6.63, 6.1], "W82": [13.38, 7.04, 10.32], "W84": [6.12, 9.08, 12.82], "W88": [10.19, 6.55, 5.94], "W89": [3.98, 7.58, 3.57], "W91": [7.25, 8.53, 9.48], "W92": [13.7, 7.23, 6.85], "W96": [9.87, 10.84, 15.62], "W98": [0.97, 5.45, 2.91], "W99": [10.78, 8.51, 9.04], "W102": [6.76, 7.82, 5.93], "W103": [11.29, 5.78, 2.5], "W104": [9.24, 7.21, 14.4], "W106": [12.78, 11.2, 14.89], "Na109": [13.22, 3.05, 9.88]}}, {"charge": "0", "unpaired_electrons": 1, "carriers": "some trapped elsewhere in the film", "lowest_of_the_charges_tried_at_fermi_levels": "above 3.10 eV", "formation_energy_in_r2scan_ev": -3.4, "bonds_of_the_added_Na": "O at 2.32, O at 2.33, O at 2.36 Å", "atoms_with_most_spin": [{"atom": "W88", "spin": 0.37, "from_the_added_atom_angstrom": 6.1, "bonds": "O at 1.67, O at 1.94, O at 1.94, O at 1.95, O at 1.97, O at 2.28 Å"}, {"atom": "W92", "spin": 0.14, "from_the_added_atom_angstrom": 5.2, "bonds": "O at 1.67, O at 1.81, O at 1.88, O at 1.97, O at 1.99 Å"}, {"atom": "W103", "spin": 0.13, "from_the_added_atom_angstrom": 8.1, "bonds": "O at 1.79, O at 1.82, O at 1.85, O at 1.97, O at 2.01, O at 2.03 Å"}], "unpaired_electrons_tried_in_either_method": [1], "starts": {"HSE06": 2, "r²SCAN": 20}, "largest_force_ev_per_angstrom": 0.044, "relaxed_positions_of_atoms_that_moved_over_0.15_angstrom": {"O1": [8.63, 12.09, 15.04], "O2": [10.45, 6.14, 4.03], "O6": [4.61, 9.83, 12.6], "O9": [10.09, 4.92, 6.41], "O10": [13.6, 7.58, 12.11], "O13": [14.28, 7.87, 5.2], "O21": [10.59, 11.27, 4.37], "O22": [11.0, 10.98, 14.12], "O25": [6.4, 11.65, 1.33], "O26": [10.61, 8.61, 5.1], "O28": [14.57, 5.8, 7.17], "O29": [2.52, 11.92, 0.89], "O32": [11.23, 9.96, 8.6], "O33": [9.32, 5.66, 13.83], "O36": [11.31, 9.98, 1.68], "O38": [4.57, 10.28, 0.18], "O40": [11.44, 9.54, 16.24], "O42": [0.79, 9.76, 5.09], "O43": [6.84, 10.64, 13.83], "O44": [9.31, 9.19, 2.86], "O46": [9.03, 9.39, 15.37], "O47": [13.47, 12.41, 13.92], "O51": [3.03, 2.13, 1.31], "O58": [11.63, 7.89, 10.61], "O59": [13.14, 5.23, 10.39], "O60": [15.0, 7.19, 9.88], "O62": [5.64, 7.36, 12.41], "O64": [12.71, 7.51, 8.53], "O66": [8.16, 8.05, 13.34], "O72": [2.29, 5.08, 13.6], "O73": [14.14, 10.79, 16.07], "O80": [12.14, 6.64, 6.15], "W82": [13.39, 6.93, 10.34], "W84": [6.11, 9.06, 12.86], "W89": [4.0, 7.6, 3.59], "W90": [3.42, 2.46, -0.43], "W91": [7.28, 8.55, 9.51], "W92": [13.71, 7.2, 6.87], "W96": [9.89, 10.86, 15.59], "W98": [1.01, 5.46, 2.92], "W99": [10.79, 8.4, 9.06], "W102": [6.77, 7.79, 5.96], "W103": [11.33, 5.84, 2.51], "W104": [9.24, 7.22, 14.45], "W106": [12.8, 11.2, 14.88], "Na109": [13.18, 2.96, 9.9]}}]}